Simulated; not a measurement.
{"material": "amorphous Si₀.₉Mg₀.₁O₁.₉ on Si", "family": "amorphous insulators on silicon, germanium and other cubic channels", "design": {"channel": "Si", "host": "Si", "guest": "Mg", "share": 0.1, "nitrogen": 0}, "what": "one periodic stack of amorphous Si₀.₉Mg₀.₁O₁.₉ and Si(001), with two interfaces", "formula": "Mg4O100Si128", "method": "A stack is periodic, with two abrupt interfaces on Si(001), and has no native oxide, interlayer, hydrogen or fixed charge. The insulator has just enough extra anions to take the electrons of the faces' cut bonds. The insulator was melted and quenched between the faces by the learned potential PET-MAD, with every mass set to 25 u, under restraints that keep the channel whole, its back bonds free of anions, the anions apart and the film unpolarised. Then r²SCAN relaxed it for up to about eight steps at one k-point, with the channel's inner planes held, and lined up the two sides by the potentials at their atoms. The insulator's edges are medians over 6 cells of the glass alone, which PET-MAD quenched and r²SCAN relaxed. They are from PBE0 with 1/ε∞ of exact exchange, in one snapshot of PET-MAD's zero-point and 300 K vibrations. The channel's edges are HSE06's at r²SCAN's lattice, with the valence edge raised as spin–orbit coupling raises r²SCAN's. The code is our DFT code, but for the channel's lattice and spin–orbit shift and the glass's ε∞, which are VASP's.", "check_against_measurements": {"summary": "This method failed its check, against internal photoemission from one group on 12 channels and photoemission from seven groups on silicon. Between channels, a change in the insulator's conduction edge over the channel's valence edge was 0.68 eV off (root mean square), where 0.5 was allowed and predicting no change gives 0.70. A change of insulator was 0.69 eV off for electrons, against 0.64, and 0.87 for holes, against 0.92. Without silica, both were about twice as far off as predicting no change. Against internal photoemission, the conduction edges of insulators other than silica lay 0.5 eV too low on silicon, on average, and 0.5 eV too high on germanium. Barriers for holes were 0.7 eV too high on average, and Al₂O₃'s and HfO₂'s on silicon 0.9 to 2.3 eV too high. Nine of the alloy channels weren't compared, SiGe among them. The channel's gap, which the barrier for electrons subtracts, is unchecked, as are the density, the permittivity and the bonds.", "properties": {}}, "caveats": ["The potential feels no long-range field, and it sets where the ions near the interface end up, and so the interface's dipole. Melting eight pairs again in r²SCAN moved their mean barriers by up to 0.7 eV, and the standard errors leave that out.", "A stack has a gap if r²SCAN gives it over 0.3 eV at its one k-point. The others are averaged in, and the mean is unsound if they are the majority.", "By our own rule, a cell is partly crystallised if its cations' strongest Bragg peak is over half a perfect crystal's. Glassy ones have 0.15 to 0.4 of it, and some lie between.", "The hybrid's gaps of these glasses can miss those of real films by about 2 eV either way. Silica's is 9.9 eV against a measured 8.9 (Afanas'ev and Stesmans, 2000)."], "against_photoemission": "This very pair wasn't compared. In the check's SiO₂ on Si, the insulator's conduction edge over the channel's valence edge is 0.11 eV below the median of 3 series of measurements (whose values span 0.2 eV), and the barrier for holes is 1.13 eV above the median of 5 series of measurements (whose values span 0.5 eV). This design may miss by another amount.", "this_stack": {"electron_barrier_ev": 1.925, "hole_barrier_ev": 5.823, "r2scan_gap_at_one_k_point_ev": 1.112}, "mean_of_all_stacks": {"electron_barrier_ev": 2.209, "hole_barrier_ev": 5.541, "percent_with_a_gap": 90.0}, "partly_crystallised": false, "strongest_bragg_peak_of_the_cations": 0.153, "mean_atom_of_the_channel_faces": {"bonds_to_insulator_anions": 2.0, "bonds_to_insulator_cations": 0.0, "bonds_along_the_face": 0.0, "share_with_under_four_bonds": 0.062}, "largest_force_left_ev_angstrom": 0.151, "quench_ps": 13.8, "structure_from_learned_potential": {"lattice_angstrom": [[10.88, 0.0, 0.0], [0.0, 10.88, 0.0], [0.0, 0.0, 32.69]], "sites_fractional": [["Si", 0.0147, 0.0269, 0.4194], ["Si", 0.2375, 0.2158, 0.4106], ["Si", 0.0757, 0.5532, 0.4177], ["Si", 0.2683, 0.761, 0.4072], ["Si", 0.4672, 0.9707, 0.4167], ["Si", 0.7738, 0.2756, 0.4124], ["Si", 0.5251, 0.4981, 0.4212], ["Si", 0.7505, 0.6808, 0.4242], ["Si", 0.1412, 0.3818, 0.3769], ["Si", 0.3737, 0.1072, 0.3691], ["Si", 0.1198, 0.8811, 0.3749], ["Si", 0.3888, 0.6152, 0.3751], ["Si", 0.6225, 0.3689, 0.3732], ["Si", 0.8805, 0.1291, 0.3741], ["Si", 0.639, 0.8659, 0.3849], ["Si", 0.8972, 0.6179, 0.3753], ["Si", 0.0061, 0.2581, 0.334], ["Si", 0.2427, 0.9944, 0.3298], ["Si", 0.9996, 0.7543, 0.3327], ["Si", 0.2572, 0.502, 0.3325], ["Si", 0.4971, 0.2457, 0.3324], ["Si", 0.7488, 0.9977, 0.3365], ["Si", 0.5119, 0.7516, 0.3359], ["Si", 0.7537, 0.4994, 0.3337], ["Si", 0.125, 0.125, 0.2912], ["Si", 0.375, 0.375, 0.2912], ["Si", 0.125, 0.625, 0.2912], ["Si", 0.375, 0.875, 0.2912], ["Si", 0.625, 0.125, 0.2912], ["Si", 0.875, 0.375, 0.2912], ["Si", 0.625, 0.625, 0.2912], ["Si", 0.875, 0.875, 0.2912], ["Si", 0.0, 0.0, 0.2496], ["Si", 0.25, 0.25, 0.2496], ["Si", 0.0, 0.5, 0.2496], ["Si", 0.25, 0.75, 0.2496], ["Si", 0.5, 0.0, 0.2496], ["Si", 0.75, 0.25, 0.2496], ["Si", 0.5, 0.5, 0.2496], ["Si", 0.75, 0.75, 0.2496], ["Si", 0.125, 0.375, 0.208], ["Si", 0.375, 0.125, 0.208], ["Si", 0.125, 0.875, 0.208], ["Si", 0.375, 0.625, 0.208], ["Si", 0.625, 0.375, 0.208], ["Si", 0.875, 0.125, 0.208], ["Si", 0.625, 0.875, 0.208], ["Si", 0.875, 0.625, 0.208], ["Si", 0.0, 0.25, 0.1664], ["Si", 0.25, 0.0, 0.1664], ["Si", 0.0, 0.75, 0.1664], ["Si", 0.25, 0.5, 0.1664], ["Si", 0.5, 0.25, 0.1664], ["Si", 0.75, 0.0, 0.1664], ["Si", 0.5, 0.75, 0.1664], ["Si", 0.75, 0.5, 0.1664], ["Si", 0.125, 0.125, 0.1248], ["Si", 0.375, 0.375, 0.1248], ["Si", 0.125, 0.625, 0.1248], ["Si", 0.375, 0.875, 0.1248], ["Si", 0.625, 0.125, 0.1248], ["Si", 0.875, 0.375, 0.1248], ["Si", 0.625, 0.625, 0.1248], ["Si", 0.875, 0.875, 0.1248], ["Si", 0.9999, 0.9985, 0.0842], ["Si", 0.2412, 0.2595, 0.0846], ["Si", 0.997, 0.5045, 0.0804], ["Si", 0.2463, 0.7517, 0.0827], ["Si", 0.4999, 0.9987, 0.0853], ["Si", 0.7489, 0.2533, 0.083], ["Si", 0.5013, 0.4975, 0.0825], ["Si", 0.7482, 0.7529, 0.0818], ["Si", 0.1262, 0.3859, 0.0377], ["Si", 0.3665, 0.1223, 0.0498], ["Si", 0.1193, 0.8734, 0.0407], ["Si", 0.376, 0.6303, 0.0428], ["Si", 0.6251, 0.3702, 0.0387], ["Si", 0.8772, 0.1278, 0.0443], ["Si", 0.619, 0.8816, 0.041], ["Si", 0.8701, 0.6282, 0.0374], ["Si", 0.0325, 0.219, 0.0045], ["Si", 0.2406, 0.0143, 0.0048], ["Si", 0.9617, 0.7908, 0.9978], ["Si", 0.2802, 0.4948, 0.9973], ["Si", 0.4592, 0.2602, 0.0067], ["Si", 0.7535, 0.0038, 0.0022], ["Si", 0.5186, 0.7303, 0.0011], ["Si", 0.725, 0.5192, 0.9964], ["O", 0.7027, 0.0696, 0.9606], ["O", 0.7478, 0.3873, 0.8439], ["Si", 0.6735, 0.4076, 0.7999], ["O", 0.3888, 0.1892, 0.7754], ["O", 0.5963, 0.8395, 0.6912], ["O", 0.7472, 0.4095, 0.6877], ["Mg", 0.7743, 0.0467, 0.8222], ["O", 0.1143, 0.3279, 0.6694], ["O", 0.2109, 0.2787, 0.6003], ["Mg", 0.7359, 0.4808, 0.8987], ["O", 0.8714, 0.1863, 0.8155], ["O", 0.0617, 0.7378, 0.5899], ["Si", 0.578, 0.5255, 0.5852], ["O", 0.8055, 0.7792, 0.8297], ["O", 0.4689, 0.2968, 0.8412], ["O", 0.2974, 0.4603, 0.6395], ["O", 0.5851, 0.0203, 0.6336], ["Si", 0.5097, 0.203, 0.804], ["O", 0.1594, 0.4785, 0.883], ["O", 0.3426, 0.6512, 0.6834], ["O", 0.8675, 0.3798, 0.5026], ["Si", 0.8268, 0.3708, 0.7275], ["O", 0.5206, 0.9732, 0.9205], ["O", 0.1812, 0.9679, 0.6806], ["O", 0.3063, 0.9581, 0.9641], ["Si", 0.7806, 0.2564, 0.503], ["O", 0.958, 0.9964, 0.4649], ["Si", 0.3036, 0.1639, 0.6042], ["O", 0.0822, 0.1525, 0.5141], ["Si", 0.5569, 0.8749, 0.6445], ["O", 0.8206, 0.2255, 0.7337], ["O", 0.9937, 0.8547, 0.8723], ["O", 0.3348, 0.123, 0.8901], ["O", 0.7287, 0.0395, 0.8786], ["O", 0.2082, 0.2236, 0.8265], ["Si", 0.1695, 0.3934, 0.6284], ["Si", 0.4312, 0.44, 0.8287], ["O", 0.319, 0.2425, 0.4506], ["Si", 0.8168, 0.0793, 0.7268], ["Si", 0.5298, 0.923, 0.8142], ["O", 0.4487, 0.2047, 0.596], ["O", 0.9687, 0.4125, 0.7261], ["Si", 0.5641, 0.9444, 0.7242], ["O", 0.8406, 0.1333, 0.5227], ["O", 0.8489, 0.8902, 0.9932], ["O", 0.1926, 0.4967, 0.7197], ["O", 0.1943, 0.7166, 0.7437], ["O", 0.6924, 0.6135, 0.5722], ["Si", 0.205, 0.1303, 0.865], ["Si", 0.7652, 0.7149, 0.5993], ["Si", 0.8848, 0.4781, 0.4661], ["O", 0.3615, 0.1185, 0.6548], ["O", 0.3489, 0.3418, 0.9144], ["O", 0.9385, 0.0241, 0.9259], ["O", 0.9283, 0.0563, 0.6933], ["O", 0.3653, 0.8599, 0.4292], ["O", 0.7706, 0.4507, 0.766], ["Si", 0.8738, 0.2947, 0.8459], ["Si", 0.109, 0.3755, 0.7161], ["O", 0.9971, 0.7901, 0.9487], ["O", 0.7843, 0.8221, 0.9084], ["O", 0.4997, 0.0726, 0.452], ["Si", 0.3932, 0.144, 0.4802], ["O", 0.8371, 0.9901, 0.7667], ["O", 0.7722, 0.4664, 0.9543], ["Si", 0.0239, 0.9469, 0.6762], ["Si", 0.2934, 0.4751, 0.9044], ["O", 0.6616, 0.3079, 0.526], ["O", 0.6211, 0.277, 0.7827], ["O", 0.6722, 0.6283, 0.8788], ["O", 0.4354, 0.1818, 0.9648], ["Si", 0.4076, 0.548, 0.6543], ["O", 0.9872, 0.3865, 0.8374], ["O", 0.1237, 0.1276, 0.4244], ["O", 0.649, 0.7891, 0.6195], ["O", 0.0968, 0.1756, 0.8944], ["O", 0.5051, 0.4694, 0.5466], ["O", 0.2247, 0.7556, 0.827], ["O", 0.3291, 0.843, 0.8937], ["Si", 0.5113, 0.1478, 0.6369], ["Si", 0.9472, 0.7513, 0.8411], ["O", 0.4568, 0.7738, 0.9581], ["O", 0.0286, 0.512, 0.4631], ["O", 0.84, 0.8205, 0.5752], ["Si", 0.5308, 0.3656, 0.5116], ["O", 0.8695, 0.2557, 0.8938], ["O", 0.9726, 0.2475, 0.9603], ["O", 0.4198, 0.9852, 0.7154], ["Si", 0.404, 0.8915, 0.9337], ["O", 0.126, 0.5541, 0.804], ["O", 0.8098, 0.61, 0.466], ["O", 0.6385, 0.4208, 0.6148], ["O", 0.3783, 0.3833, 0.9989], ["O", 0.2762, 0.541, 0.9488], ["Si", 0.9805, 0.8651, 0.584], ["O", 0.8733, 0.6447, 0.6274], ["O", 0.1704, 0.2791, 0.7483], ["O", 0.6195, 0.6259, 0.9892], ["O", 0.5748, 0.8817, 0.7692], ["O", 0.0713, 0.4926, 0.6099], ["Si", 0.6218, 0.3879, 0.6624], ["O", 0.5205, 0.4357, 0.4671], ["Si", 0.2787, 0.8777, 0.8489], ["O", 0.5093, 0.4708, 0.6807], ["O", 0.6684, 0.0503, 0.7175], ["O", 0.5707, 0.0704, 0.8161], ["Si", 0.0253, 0.6314, 0.6233], ["O", 0.3851, 0.9211, 0.818], ["Si", 0.9698, 0.0646, 0.5104], ["O", 0.1022, 0.6535, 0.666], ["Si", 0.2041, 0.6336, 0.7015], ["O", 0.1829, 0.9907, 0.8495], ["Si", 0.4237, 0.2142, 0.9165], ["O", 0.4039, 0.8773, 0.6451], ["O", 0.9963, 0.9388, 0.6271], ["Si", 0.0648, 0.5064, 0.8465], ["O", 0.9696, 0.6159, 0.8602], ["O", 0.3227, 0.0354, 0.5004], ["Mg", 0.9065, 0.8354, 0.7529], ["Si", 0.9674, 0.1696, 0.9185], ["O", 0.9863, 0.8324, 0.7033], ["O", 0.0123, 0.7616, 0.7952], ["Si", 0.7058, 0.7645, 0.8693], ["O", 0.5923, 0.844, 0.8498], ["Si", 0.6378, 0.0679, 0.9147], ["O", 0.3877, 0.5213, 0.8677], ["O", 0.3241, 0.4151, 0.795], ["O", 0.1406, 0.1201, 0.9921], ["O", 0.2496, 0.0395, 0.5901], ["O", 0.014, 0.9488, 0.5439], ["O", 0.7393, 0.2178, 0.4569], ["Mg", 0.1929, 0.0331, 0.536], ["O", 0.615, 0.618, 0.4245], ["O", 0.1741, 0.6619, 0.4311], ["Si", 0.2689, 0.2771, 0.7851], ["O", 0.5829, 0.2434, 0.6651], ["O", 0.8513, 0.4026, 0.4239], ["O", 0.4448, 0.2463, 0.5123], ["O", 0.5687, 0.201, 0.9048], ["Si", 0.1504, 0.6941, 0.7898], ["Si", 0.9226, 0.8783, 0.9161], ["O", 0.4784, 0.5996, 0.6142], ["O", 0.5565, 0.4967, 0.8088], ["Si", 0.3291, 0.9759, 0.6746]]}, "structure_after_r2scan": {"lattice_angstrom": [[10.88, 0.0, 0.0], [0.0, 10.88, 0.0], [0.0, 0.0, 32.69]], "sites_fractional": [["Si", 0.0122, 0.0269, 0.4182], ["Si", 0.2373, 0.2122, 0.4104], ["Si", 0.0746, 0.551, 0.4163], ["Si", 0.2654, 0.7594, 0.4062], ["Si", 0.4647, 0.9658, 0.4162], ["Si", 0.7704, 0.2766, 0.4113], ["Si", 0.5223, 0.4986, 0.4191], ["Si", 0.7482, 0.6809, 0.4217], ["Si", 0.1433, 0.3801, 0.3771], ["Si", 0.3736, 0.1044, 0.369], ["Si", 0.1174, 0.8801, 0.3747], ["Si", 0.3869, 0.6151, 0.3742], ["Si", 0.6196, 0.368, 0.3725], ["Si", 0.878, 0.1293, 0.374], ["Si", 0.6374, 0.8641, 0.3852], ["Si", 0.8965, 0.6167, 0.3743], ["Si", 0.0061, 0.2575, 0.3341], ["Si", 0.2412, 0.9935, 0.3296], ["Si", 0.999, 0.7536, 0.3321], ["Si", 0.2564, 0.5009, 0.3319], ["Si", 0.4951, 0.2436, 0.3319], ["Si", 0.7475, 0.9967, 0.3363], ["Si", 0.5111, 0.7505, 0.3355], ["Si", 0.7529, 0.4984, 0.333], ["Si", 0.125, 0.125, 0.2912], ["Si", 0.375, 0.375, 0.2912], ["Si", 0.125, 0.625, 0.2912], ["Si", 0.375, 0.875, 0.2912], ["Si", 0.625, 0.125, 0.2912], ["Si", 0.875, 0.375, 0.2912], ["Si", 0.625, 0.625, 0.2912], ["Si", 0.875, 0.875, 0.2912], ["Si", 0.0, 0.0, 0.2496], ["Si", 0.25, 0.25, 0.2496], ["Si", 0.0, 0.5, 0.2496], ["Si", 0.25, 0.75, 0.2496], ["Si", 0.5, 0.0, 0.2496], ["Si", 0.75, 0.25, 0.2496], ["Si", 0.5, 0.5, 0.2496], ["Si", 0.75, 0.75, 0.2496], ["Si", 0.125, 0.375, 0.208], ["Si", 0.375, 0.125, 0.208], ["Si", 0.125, 0.875, 0.208], ["Si", 0.375, 0.625, 0.208], ["Si", 0.625, 0.375, 0.208], ["Si", 0.875, 0.125, 0.208], ["Si", 0.625, 0.875, 0.208], ["Si", 0.875, 0.625, 0.208], ["Si", 0.0, 0.25, 0.1664], ["Si", 0.25, 0.0, 0.1664], ["Si", 0.0, 0.75, 0.1664], ["Si", 0.25, 0.5, 0.1664], ["Si", 0.5, 0.25, 0.1664], ["Si", 0.75, 0.0, 0.1664], ["Si", 0.5, 0.75, 0.1664], ["Si", 0.75, 0.5, 0.1664], ["Si", 0.125, 0.125, 0.1248], ["Si", 0.375, 0.375, 0.1248], ["Si", 0.125, 0.625, 0.1248], ["Si", 0.375, 0.875, 0.1248], ["Si", 0.625, 0.125, 0.1248], ["Si", 0.875, 0.375, 0.1248], ["Si", 0.625, 0.625, 0.1248], ["Si", 0.875, 0.875, 0.1248], ["Si", 0.9989, 0.9994, 0.0841], ["Si", 0.2408, 0.2595, 0.0846], ["Si", 0.9956, 0.5063, 0.0803], ["Si", 0.2449, 0.7534, 0.0827], ["Si", 0.4986, 0.9999, 0.0851], ["Si", 0.7482, 0.2543, 0.0831], ["Si", 0.5001, 0.4982, 0.0827], ["Si", 0.7483, 0.7534, 0.0816], ["Si", 0.1243, 0.3862, 0.0378], ["Si", 0.3651, 0.1234, 0.0492], ["Si", 0.1186, 0.8754, 0.0398], ["Si", 0.3748, 0.6322, 0.043], ["Si", 0.6247, 0.3722, 0.0387], ["Si", 0.8758, 0.1289, 0.044], ["Si", 0.618, 0.8822, 0.0409], ["Si", 0.8691, 0.6296, 0.0362], ["Si", 0.0298, 0.2208, 0.0044], ["Si", 0.2372, 0.0188, 0.0041], ["Si", 0.9605, 0.7936, 0.9974], ["Si", 0.2793, 0.4949, 0.9986], ["Si", 0.4592, 0.2638, 0.0075], ["Si", 0.753, 0.0043, 0.0023], ["Si", 0.5175, 0.731, 0.0013], ["Si", 0.7217, 0.5206, 0.9962], ["O", 0.7019, 0.0713, 0.9606], ["O", 0.7476, 0.401, 0.8437], ["Si", 0.6703, 0.4193, 0.8002], ["O", 0.3856, 0.2006, 0.7755], ["O", 0.5782, 0.8474, 0.6901], ["O", 0.7316, 0.4165, 0.6871], ["Mg", 0.7691, 0.0628, 0.8226], ["O", 0.1099, 0.3278, 0.671], ["O", 0.1899, 0.2827, 0.5997], ["Mg", 0.7229, 0.4921, 0.8994], ["O", 0.8614, 0.2035, 0.8122], ["O", 0.0438, 0.7387, 0.5899], ["Si", 0.5633, 0.5297, 0.5833], ["O", 0.8044, 0.7797, 0.8286], ["O", 0.4688, 0.3061, 0.8417], ["O", 0.2821, 0.465, 0.6374], ["O", 0.5659, 0.0282, 0.6325], ["Si", 0.5071, 0.2143, 0.8039], ["O", 0.1599, 0.4799, 0.8821], ["O", 0.3258, 0.6578, 0.6805], ["O", 0.8654, 0.3827, 0.5014], ["Si", 0.814, 0.377, 0.7264], ["O", 0.5197, 0.9756, 0.9197], ["O", 0.1645, 0.974, 0.6805], ["O", 0.3037, 0.9656, 0.9628], ["Si", 0.7761, 0.2618, 0.502], ["O", 0.9531, 0.9974, 0.4642], ["Si", 0.2838, 0.169, 0.6038], ["O", 0.0771, 0.1501, 0.5139], ["Si", 0.5386, 0.8825, 0.6435], ["O", 0.8034, 0.2319, 0.7312], ["O", 0.9919, 0.8597, 0.8723], ["O", 0.3373, 0.13, 0.8896], ["O", 0.7267, 0.0464, 0.8785], ["O", 0.2051, 0.2272, 0.8272], ["Si", 0.1534, 0.3965, 0.6291], ["Si", 0.4288, 0.4494, 0.8302], ["O", 0.3157, 0.2348, 0.4515], ["Si", 0.8009, 0.0852, 0.7263], ["Si", 0.5261, 0.9351, 0.814], ["O", 0.428, 0.2113, 0.5955], ["O", 0.9573, 0.4138, 0.7243], ["Si", 0.5476, 0.9513, 0.7236], ["O", 0.8349, 0.1379, 0.522], ["O", 0.8488, 0.8939, 0.9895], ["O", 0.1785, 0.5056, 0.719], ["O", 0.1869, 0.7259, 0.7426], ["O", 0.6765, 0.6204, 0.5711], ["Si", 0.2049, 0.1374, 0.8667], ["Si", 0.7471, 0.7211, 0.5991], ["Si", 0.8831, 0.4804, 0.4647], ["O", 0.3432, 0.1261, 0.6546], ["O", 0.3511, 0.3477, 0.914], ["O", 0.94, 0.0299, 0.9246], ["O", 0.9113, 0.061, 0.6925], ["O", 0.3611, 0.8575, 0.4293], ["O", 0.7635, 0.461, 0.7648], ["Si", 0.8733, 0.3062, 0.8447], ["Si", 0.1, 0.3809, 0.7171], ["O", 0.9981, 0.7919, 0.9479], ["O", 0.7838, 0.8285, 0.9071], ["O", 0.4951, 0.0643, 0.4529], ["Si", 0.3916, 0.1386, 0.4811], ["O", 0.8225, 0.9997, 0.7668], ["O", 0.7656, 0.4671, 0.9534], ["Si", 0.0072, 0.9506, 0.6768], ["Si", 0.2914, 0.4798, 0.9056], ["O", 0.6585, 0.3177, 0.5249], ["O", 0.6163, 0.2901, 0.7825], ["O", 0.6633, 0.6386, 0.8777], ["O", 0.4375, 0.1855, 0.9651], ["Si", 0.3915, 0.5539, 0.6521], ["O", 0.9879, 0.395, 0.8346], ["O", 0.1212, 0.127, 0.4243], ["O", 0.6296, 0.7953, 0.6186], ["O", 0.1007, 0.1869, 0.8968], ["O", 0.4942, 0.4709, 0.5446], ["O", 0.2288, 0.7691, 0.8247], ["O", 0.329, 0.8457, 0.8938], ["Si", 0.4925, 0.1559, 0.6361], ["Si", 0.9455, 0.756, 0.8418], ["O", 0.4535, 0.7773, 0.9587], ["O", 0.0276, 0.5095, 0.4619], ["O", 0.8232, 0.8262, 0.5754], ["Si", 0.525, 0.367, 0.5096], ["O", 0.8739, 0.2598, 0.8915], ["O", 0.9658, 0.2522, 0.9605], ["O", 0.4036, 0.9925, 0.7145], ["Si", 0.4029, 0.8952, 0.9343], ["O", 0.1271, 0.5655, 0.8041], ["O", 0.8095, 0.613, 0.4642], ["O", 0.6245, 0.4275, 0.6138], ["O", 0.381, 0.3869, 0.9965], ["O", 0.2691, 0.5432, 0.9497], ["Si", 0.9647, 0.8674, 0.5841], ["O", 0.8543, 0.651, 0.6278], ["O", 0.1642, 0.2905, 0.7504], ["O", 0.6165, 0.6272, 0.9872], ["O", 0.5585, 0.8889, 0.7683], ["O", 0.0504, 0.4945, 0.6128], ["Si", 0.6067, 0.3956, 0.6615], ["O", 0.5118, 0.4347, 0.4651], ["Si", 0.2774, 0.8874, 0.8501], ["O", 0.4938, 0.4792, 0.679], ["O", 0.6531, 0.0558, 0.7168], ["O", 0.5706, 0.0816, 0.8141], ["Si", 0.0064, 0.6355, 0.6242], ["O", 0.3828, 0.9411, 0.8205], ["Si", 0.9621, 0.0661, 0.5095], ["O", 0.084, 0.6626, 0.6665], ["Si", 0.1897, 0.6421, 0.7007], ["O", 0.1783, 0.9977, 0.8519], ["Si", 0.4248, 0.2197, 0.9173], ["O", 0.3857, 0.885, 0.6443], ["O", 0.9798, 0.938, 0.6278], ["Si", 0.0657, 0.5133, 0.8462], ["O", 0.9699, 0.621, 0.8604], ["O", 0.3225, 0.0336, 0.504], ["Mg", 0.895, 0.8435, 0.7565], ["Si", 0.9676, 0.1759, 0.9186], ["O", 0.9712, 0.8395, 0.7057], ["O", 0.0108, 0.7703, 0.796], ["Si", 0.7037, 0.773, 0.8684], ["O", 0.5949, 0.8553, 0.8475], ["Si", 0.6365, 0.0718, 0.9153], ["O", 0.386, 0.5302, 0.8693], ["O", 0.3204, 0.4234, 0.7968], ["O", 0.1376, 0.1236, 0.9897], ["O", 0.2307, 0.0433, 0.5908], ["O", 0.0005, 0.9497, 0.5441], ["O", 0.7333, 0.2219, 0.4563], ["Mg", 0.184, 0.0276, 0.5354], ["O", 0.614, 0.6158, 0.4247], ["O", 0.1717, 0.6609, 0.4301], ["Si", 0.2649, 0.286, 0.7867], ["O", 0.565, 0.2516, 0.6639], ["O", 0.8484, 0.4029, 0.423], ["O", 0.447, 0.2428, 0.5119], ["O", 0.569, 0.2055, 0.9047], ["Si", 0.1487, 0.7053, 0.7896], ["Si", 0.9224, 0.8833, 0.9167], ["O", 0.4613, 0.6034, 0.6115], ["O", 0.5524, 0.5071, 0.8092], ["Si", 0.3118, 0.9828, 0.6742]]}, "definitions": "The barrier for holes is the channel's valence edge less the insulator's, and that for electrons is the insulator's conduction edge less the channel's. By our own rule, the glass's valence edge passes over one filled level for every 20 anions, which in oxides usually puts it 0.2 to 0.7 eV under the highest, and with nitrogen can put it further. Its conduction edge passes over up to as many empty levels that are spread over fewer than ten atoms.", "run_times": ["r²SCAN and HSE06 on the channel's crystal in our DFT code (8 atoms): 26 s on 16 vCPUs (Intel Xeon).", "melt, quench and vibrations of the glass with PET-MAD, 6 runs (116 atoms): 1,085 to 1,237 s each on 4 vCPUs (Intel Xeon).", "r²SCAN relaxation of the glass in our DFT code, 6 runs (116 atoms): 180 to 485 s each on 16 vCPUs (AMD EPYC, Intel Xeon).", "levels of the glass in our DFT code, once with HSE06 and twice with dielectric-dependent PBE0, 6 runs (116 atoms): 208 to 313 s each on 16 vCPUs (AMD EPYC).", "melt and quench of the insulator on the channel with PET-MAD, 10 runs (232 atoms): 788 to 1,539 s each on 16 vCPUs (AMD EPYC).", "r²SCAN relaxation of the stack in our DFT code, 10 runs (232 atoms): 114 to 284 s each on 16 vCPUs (AMD EPYC, Intel Xeon)."]}